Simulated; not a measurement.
{"formula": "LiCN", "space_group": "Pnma", "property": "refractive index and optical absorption", "method": {"name": "r²SCAN by independent particles, moved to HSE06's gap, without excitons, local fields, phonons or spin–orbit coupling", "program": "dft", "known_error": "In our tests on 54 crystals with direct gaps over 1.2 eV, it missed the refractive index measured below the gap by 3% on average, while Abbe numbers were about a quarter too high, and absorption near the edge was often only half the measured."}, "notes": ["Local fields, which are strong in a molecule or a molecular ion, would lower the index most along its bonds, and can halve the birefringence.", "The onsets share the error of HSE06's gap. In our tests on 19 crystals other than halides to which it gave over 6 eV, HSE06 missed the measured gap, mostly an edge of absorption, by 0.65 eV on average, and was usually too narrow.", "The remaining notes are on the crystal's structure and ground state.", "The gap in r²SCAN is typically 20 to 30% too narrow, by our tests."], "values": {"refractive_index_at_long_wavelengths": 1.45, "electronic_permittivity": 2.1, "refractive_index_at_589_nm": 1.46, "refractive_index_at_589_nm_by_polarisation": {"along a": 1.51, "along b": 1.39, "along c": 1.49}, "birefringence_at_long_wavelengths": 0.113, "birefringence_at_589_nm": 0.119, "abbe_number": 50, "onset_of_direct_absorption_at_1_per_μm_eV": 7.52, "onset_above_band_gap_eV": 0.21, "onset_of_direct_absorption_at_10_per_μm_eV": 7.64, "direct_absorption_at_589_nm_per_μm": 0, "efficiency_of_an_ideal_solar_cell_0.5_μm_thick_by_direct_absorption_percent": 0.0}, "structure": {"cell": {"a": 8.694, "b": 3.66, "c": 6.582}, "sites": [["Li", "4c", 0.1241, 0.25, 0.024], ["C", "4c", 0.3062, 0.25, 0.2387], ["N", "4c", 0.4052, 0.25, 0.3585]], "relaxed_in": "r²SCAN", "starting_structure": "a measured one from the Crystallography Open Database"}, "ground_state": {"method": "r²SCAN", "program": "dft", "energy_above_hull_meV_per_atom": 308, "magnetic_order": "none"}, "notes_on_the_results": {"notes": ["Every transition is moved up by 1.19 eV, which makes the least direct gap 7.31 eV, as in HSE06. That is also its band gap.", "The transition across r²SCAN's least direct gap, at Γ, is forbidden or nearly so: its Kane energy 2|p|²/m is under 0.01 eV. The first transition at that point whose mean Kane energy is 1 eV or more lies 1.20 eV higher.", "The polarisations' onsets lie close together: their spread, from where one reaches 1 per μm to where all do, is 0.05 eV.", "Up to 14 eV, the mean ε₂, smoothed by 0.1 eV, has peaks of 4.4 at 9.6 eV and 2.3 at 12.2 eV."]}, "run_times": {"this_property": ["HSE06 single point with band energies (12 atoms, 45 k-points, bands at 9 k-points): 16 s on 16 vCPUs (AMD EPYC).", "r²SCAN single point with independent-particle optics (12 atoms, 96 k-points, 48-point k-mesh for the optics, 70 bands, k·p interpolation between the k-points): 29 s on 4 vCPUs (AMD EPYC).", "r²SCAN single point with independent-particle optics (12 atoms, 96 k-points, 1 k-point for the optics, 29 empty bands): 8 s on 4 vCPUs (AMD EPYC).", "Together these used 6.7 vCPU-minutes."]}}